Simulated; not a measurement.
{"formula": "Ba7Au5", "space_group": "C2/m", "property": "Mössbauer parameters", "of": {"nucleus": "197Au"}, "method": {"name": "r²SCAN", "program": "dft", "known_error": "Those of linear gold(I) were 11 to 38% too small, and those of square-planar gold(III) up to 1.9 mm/s off, most of all where the measured one is near zero."}, "notes": ["Spin–orbit coupling is left out, which can move the gradients at and beside Au. In our tests it moved some heavy elements' by next to nothing, and Bi's in Bi₂Se₃ by over half.", "Where the asymmetry is near 1, the signs and Vzz's axis say little.", "The line was fitted to shifts from −1.47 to +2.45 mm/s, so one outside that range may be further off."], "caution": "Some of these results are doubtful; see the notes after them.", "structure": {"cell": {"a": 15.526, "b": 4.598, "c": 14.125, "beta": 104.33}, "sites": [["Ba", "2a", 0, 0, 0], ["Ba", "4i", 0.1542, 0, 0.5494], ["Ba", "4i", 0.2397, 0, 0.857], ["Ba", "4i", 0.4598, 0, 0.716], ["Au", "2d", 0, 0.5, 0.5], ["Au", "4i", 0.2011, 0, 0.3153], ["Au", "4i", 0.3831, 0, 0.0756]], "relaxed_in": "r²SCAN", "starting_structure": "a calculated one from the Alexandria database"}, "values": {"sites": {"Au1": {"isomer_shift_mm_per_s": null, "quadrupole_splitting_mm_per_s": 0.41, "Vzz_1e21_V_per_m2": 3.39, "asymmetry": 0.96, "Vzz_axis": "at 79° to its shortest bond (to Ba)"}, "Au2": {"isomer_shift_mm_per_s": null, "quadrupole_splitting_mm_per_s": -1.14, "Vzz_1e21_V_per_m2": -10.5, "asymmetry": 0.37, "Vzz_axis": "at 88° to its shortest bond (to Ba)"}, "Au3": {"isomer_shift_mm_per_s": null, "quadrupole_splitting_mm_per_s": -0.83, "Vzz_1e21_V_per_m2": -7.73, "asymmetry": 0.24, "Vzz_axis": "towards a neighbouring Ba"}}}, "ground_state": {"method": "r²SCAN", "program": "dft", "energy_above_hull_meV_per_atom": 14, "magnetic_order": "none"}, "notes_on_the_results": {"notes": ["The parameters are for atoms at rest. Velocities are for the γ ray of 77.3 keV. The splitting has the sign of eQVzz, for the ground level's tabulated quadrupole moment Q of +547 mb (Stone, IAEA, INDC(NDS)-0833, 2021). A site's number counts its element's sites in the structure's order.", "At Au1 the isomer shift comes out as +8.92 mm/s.", "At Au1, a coarser mesh of k-points changes the quadrupole splitting by 0.02 mm/s.", "At Au2 the isomer shift comes out as +7.39 mm/s.", "At Au3 the isomer shift comes out as +8.76 mm/s.", "By Löwdin's projections in the DFT code, Au1's d orbitals hold 9.69 electrons, and dxy + dx²−y² − (dxz + dyz)/2 − dz² is −0.01, with z along the axis of Vzz; Au2's d orbitals hold 9.73 electrons, and dxy + dx²−y² − (dxz + dyz)/2 − dz² is −0.01, with z along the axis of Vzz; Au3's d orbitals hold 9.70 electrons, and dxy + dx²−y² − (dxz + dyz)/2 − dz² is 0.00, with z along the axis of Vzz. These counts move charge from anions to cations, so they compare only between sites with like neighbours, and to about 0.03 electron. A positive imbalance makes Vzz more positive, but uneven p orbitals, which aren't counted, often outweigh it.", "The isomer shift is against a source in Pt, from the density at the nucleus by a straight line that is fitted to the measured shifts of 12 sites. It misses those by nearly a fifth of their range, so the shift isn't given as a value."]}, "run_times": {"this_property": ["r²SCAN single point with electric field gradients (12 atoms, 432 k-points): 78 s on 16 vCPUs (Intel Xeon).", "r²SCAN single point with electric field gradients on a coarser k-mesh as a check (12 atoms, 225 k-points): 1.9 min on 4 vCPUs (Intel Xeon).", "r²SCAN single point (12 atoms, 225 k-points): 28 s on 16 vCPUs (AMD EPYC).", "Together these used 36 vCPU-minutes."]}}